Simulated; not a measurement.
{"formula": "Mg2MnBr6", "space_group": "P-31m", "property": "one free layer's structure and bands, and the energy to peel it off the crystal", "method": {"name": "r²SCAN+U+rVV10 (U = 1.7 eV on Mn), with HSE06 for the gap that is marked so", "program": "dft", "known_error": "Layers with moments or a Hubbard U are all but untested against measurement, and in our tests of r²SCAN+rVV10 on others its exfoliation energies lay within the wide scatter of measurements for three crystals and 35% under the one measurement for a fourth, the gaps of 11 monolayers were on average a fifth narrower than tunnelling spectra give on a substrate (which itself narrows them), and the ionisation energies of three dichalcogenides were within 0.15 eV of the usual values on a substrate, so that with the narrow gaps their affinities came out 0.4 to 0.6 eV too large, while wide-gap BN's ionisation energy was 1.5 eV too small. Those tests were all without HSE06."}, "notes": ["The layer's gap and levels depend on the Hubbard U, and on the program: in our tests on three such layers, two programs' gaps differed by 0.03 to 0.5 eV.", "The layer's values leave out spin–orbit coupling.", "The free layer keeps the order of spins that it has within the crystal, though the crystal as a whole is antiferromagnetic, and no other was tried.", "The shortest contact between the crystal's layers is Br–Br.", "The layer was relaxed with about 14 Å of vacuum between its images, keeping its symmetry, and wasn't tested for distortions or unstable vibrations. Its cell is converged to about 0.3% by its stress, with any steps made between relaxations in fixed cells.", "The space group and the ground state are the bulk crystal's, as are the sizes of the errors in the later notes, though their warnings about the method hold for the layer too.", "The remaining notes are on the crystal's structure and ground state.", "In our tests on five chlorides and bromides, the gap in r²SCAN with a U was up to 1.5 eV too narrow.", "r²SCAN+U+rVV10 can choose the wrong magnetic order, or give one to a crystal that really has none."], "caution": "Some of these results are doubtful; see the notes after them.", "values": {"exfoliation_energy_meV_per_Å2": 12.0, "exfoliation_energy_meV_per_atom": 51, "layer_band_gap_eV": 4.32, "layer_gap_is_direct": false, "layer_least_direct_gap_within_one_spin_eV": 4.89, "layer_valence_top_at": "Γ", "layer_conduction_bottom_at": "M", "layer_band_gap_hse06_eV": 5.05, "layer_ionisation_energy_eV": 7.15, "layer_electron_affinity_eV": 2.83, "layer_magnetic_order": "ferromagnetic", "layer_net_moment_μB_per_formula_unit": 5.0, "layer_thickness_between_outermost_nuclei_Å": 3.02, "layer_strain_when_freed_percent": 0.0, "layer_spacing_in_the_crystal_Å": 6.26, "shortest_contact_between_layers_Å": 3.91}, "structure": {"free_layer": {"layer_group_in_its_standard_setting": "p-31m", "cell": {"a": 6.649, "b": 6.649, "gamma": 120.0}, "columns": ["element", "x", "y", "height_Å", "moment_within_its_sphere_μB"], "atoms": [["Mg", 0.3333, 0.6667, 0.0, 0.0], ["Mg", 0.6667, 0.3333, 0.0, 0.0], ["Mn", 0.0, 0.0, 0.0, 4.56], ["Br", 0.0, 0.664, -1.508, 0.02], ["Br", 0.3361, 0.3361, -1.508, 0.02], ["Br", 0.664, 0.0, -1.508, 0.02], ["Br", 0.0, 0.3361, 1.508, 0.02], ["Br", 0.3361, 0.0, 1.508, 0.02], ["Br", 0.664, 0.664, 1.508, 0.02]], "relaxed_in": "r²SCAN+U+rVV10 (U = 1.7 eV on Mn)"}, "bulk_crystal": {"cell": {"a": 6.649, "c": 6.258}, "sites": [["Mg", "2c", "1/3", "2/3", 0], ["Mn", "1a", 0, 0, 0], ["Br", "6k", 0.336, 0, 0.2406]], "relaxed_in": "r²SCAN+U+rVV10 (U = 1.7 eV on Mn)", "starting_structure": "a calculated one from the Alexandria database"}}, "ground_state": {"method": "r²SCAN+U+rVV10", "program": "dft", "energy_above_hull_meV_per_atom": 0, "magnetic_order": "antiferromagnetic"}, "notes_on_the_results": {"notes": ["The edges of the layer's gap belong to opposite spins.", "Where the edges lie is less sure than the gap, since other valleys may come close.", "In HSE06, by the DFT code, at the same positions and without spin–orbit coupling, the layer's gap is 5.05 eV. The crystal's gap in HSE06 is 5.01 eV."]}, "run_times": {"this_property": ["r²SCAN+U+rVV10 single point, 5 runs (18 atoms, 48 k-points, spin-polarised): 7 to 30 s each on 16 vCPUs (Intel Xeon), summing to 89 s.", "r²SCAN+U+rVV10 single point, 2 runs (9 atoms, 16 k-points, spin-polarised, cell with vacuum): 20 to 22 s each on 4 vCPUs (Intel Xeon).", "r²SCAN+U+rVV10 relaxation in a fixed cell (9 atoms, 16 k-points, spin-polarised, cell with vacuum, 3 steps): 9 s on 16 vCPUs (Intel Xeon).", "r²SCAN+U+rVV10 single point with band energies, 2 runs (9 atoms, 16 k-points, spin-polarised, cell with vacuum): 9 s (bands at 18 k-points) and 11 s (bands at 30 k-points) on 16 vCPUs (AMD EPYC).", "HSE06 single point with band energies, 2 runs (12 k-points, spin-polarised): 48 s (9 atoms, bands at 3 k-points, cell with vacuum) and 49 s (18 atoms, bands at 2 k-points) on 16 vCPUs (Intel Xeon).", "Together these used 60 vCPU-minutes."]}}